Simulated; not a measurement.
{"formula": "Ag6TaF12", "space_group": "R-3", "property": "orbital make-up of the electronic states", "method": {"name": "r²SCAN, with Löwdin's projections of the states", "program": "our DFT code", "known_error": "In our tests on 61 crystals, our DFT code and VASP agreed within 0.05 eV on a centre and 1 point on a share nine times in ten, but another choice of orbitals often changes a share by 10 to 60% of itself, and typically moves a centre by 0.1 eV, or by 0.3 for an early metal's d and 0.7 for a metal's p."}, "notes": ["Our DFT code projects the states on free atoms' orbitals, made orthogonal by Löwdin's method, and our own script averages over energy, so counts and shares are approximate.", "A shell's centre is the mean energy of the middle 80% of its filled states, over all its element's atoms, and its marks are the means around their 10% and 90% points. Its count includes its share of the bonds, so a formally empty shell has one too.", "What a shell has below the lowest energy that is counted, as in the 2s bands of N, O and F, is left out, so its count can be short.", "Energies are from the Fermi level, and states are counted down to −12 eV. A shell may have gaps between its marks, so its centre is a mean and needn't be a level. Weight in a distant band can pull a mark far out, and the centre too.", "Densities of states are of both spins, and are converged to about 5%, except beside narrow peaks and in dips. Those at the Fermi level are averaged over about 0.1 eV, so beside a steep edge they take in its tail.", "The rest of the states lies in shells that aren't named, such as most elements' outer s, or in no orbital, as between the atoms. Most metals' empty p shells aren't projected on, so their neighbours' counts and shares take in part of that weight.", "These states are calculated without spin–orbit coupling, which would split Ta 5d.", "The remaining notes are on the crystal's structure and ground state.", "Without a U, r²SCAN can turn an insulating oxide or halide with moments into a metal.", "r²SCAN can give a metal moments that are too large, or that the real one lacks, and can choose the wrong order."], "caution": "The crystal's structure or ground state is in some doubt; see the notes after the results.", "values": {"filled_shells": {"Ag 4d": {"electrons_per_atom": 9.8, "centre_eV": -1.43, "lower_mark_eV": -3.4, "upper_mark_eV": -0.5}, "Ta 5d": {"electrons_per_atom": 2.0, "centre_eV": -7.01, "lower_mark_eV": -7.6, "upper_mark_eV": -6.5}, "F 2p": {"electrons_per_atom": 5.6, "centre_eV": -4.8, "lower_mark_eV": -6.7, "upper_mark_eV": -2.5}}, "states_at_the_fermi_level_per_eV_per_atom": 0.35, "mean_states_per_eV_per_atom_in_ranges_from_the_fermi_level": {"−1.5 to 0 eV": 1.38, "−0.3 to 0 eV": 0.61, "0 to 0.3 eV": 0.18, "0 to 1.5 eV": 0.036}, "shares_at_the_fermi_level_percent": {"Ag 4d": 69, "F 2p": 26, "the rest": 5}, "states_at_the_fermi_level_per_eV_per_atom_of_its_element": {"Ag 4d": 0.77, "Ta 5d": 0.023, "F 2p": 0.15}}, "structure": {"cell": {"a": 10.246, "c": 9.966}, "sites": [["Ag", "18f", 0.0296, 0.2393, 0.6376], ["Ta", "3a", 0, 0, 0], ["F", "18f", 0.0145, 0.2306, 0.3935], ["F", "18f", 0.0586, 0.1733, 0.8902]], "relaxed_in": "r²SCAN", "starting_structure": "a calculated one from the Alexandria database"}, "ground_state": {"method": "r²SCAN", "program": "our DFT code", "energy_above_hull_meV_per_atom": 52, "magnetic_order": "ferromagnetic", "kind_of_order_is_decided_in_this_method": false}, "notes_on_the_results": {"notes": ["Within 1.5 eV of the Fermi level the density of states, per eV and atom and averaged over about 0.1 eV, is highest (4.28) at the lower end of that range. Within 1.5 eV of the Fermi level it is lowest (0.000) at +1.00 eV.", "The remaining notes are on the crystal's structure and ground state.", "The magnetic order is undecided, since a rougher run with opposed spins, which are slight within the atomic spheres, ended near or below parallel spins and wasn't followed up.", "The ground state's Fermi level lies about 0.2 eV below a gap of about 1.5 eV, with 1 hole between them for every 19 atoms."]}, "run_times": {"this_property": ["Our DFT code, r²SCAN single point with density of states (19 atoms, 6×6×6 k-mesh, 10×10×10 k-mesh for the density of states, spin-polarised): 1.8 min on 16 vCPUs (AMD EPYC)."]}}